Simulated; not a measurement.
{"material": "amorphous C₆₄H₂₆B₁₀ at 2.076 g/cm³", "family": "covalent amorphous films", "design": {"base": "C", "second": "H", "second_percent": 26, "third": "B", "third_percent": 10, "fourth": null, "fourth_percent": 0, "packing": 75}, "nominal_atomic_percent": {"B": 10.0, "C": 64.0, "H": 26.0}, "method": "One cell of this glass, which learned potentials quenched from the melt and DFT then relaxed. One cell's values scatter about the glass's. Springs hindered gas molecules from forming while it was hot, and where there is Si they also hinder any O from bonding to C or H. The density is an input. So fast a quench leaves far more dangling bonds than a real film has, and the composition may really crystallise or unmix. VASP then calculated the cells in r²SCAN+rVV10 at one k-point, without spin. A learned potential proposes how the ions follow a strain or a field, and directions in which it slides are pinned. That can leave one cell's modulus a fifth too high. The moduli are Voigt's averages, an upper bound. Neighbours are counted within 0.4 Å of the sum of their covalent radii but not across four-membered rings, and their means are over the atoms other than hydrogen. The mean bond length averages each kind of bond's median, and leaves out bonds to hydrogen. The formation energy is from the elements' crystals and molecules, with no correction. The electrons' responses are plain r²SCAN's. The spectrum is of independent electrons on a finer mesh, with the empty bands raised by HSE06's shift. The index is at 633 nm, from ε∞ in a finite field, with that spectrum's dispersion.", "check_against_measurements": {"summary": "Against measurements on deposited films, at their measured densities, this method's mean error, and its root-mean-square error in a change, were: Young's modulus 15% high and 31% (9 cases, and 4 with no value); index 31% high and 76% (10 cases, and 7 with no value); dielectric constant κ 4% low and 23% (13 cases, and 1 with no value). Over amorphous materials of all sorts, they were 1% high and 2% for 50 bond lengths, and 1% high and 13% for 53 coordination numbers. The index did no better than predicting no change. No formation energy or thermal conductivity was compared.", "properties": {"Young's modulus": {"bar": "missed, with an error in a change of 31%, against a bar of 22% and 143% for predicting no change", "least_change_taken_as_resolved": "37%"}, "dielectric constant κ": {"bar": "missed, with an error in a change of 23%, against a bar of 15% and 40% for predicting no change", "least_change_taken_as_resolved": "27%"}, "mean bond length": {"bar": "missed, with an error in a change of 2.7% among films, against a bar of 2% and 22% for predicting no change", "least_change_taken_as_resolved": "4%"}, "mean coordination number": {"bar": "missed, with an error in a change of 13% (15% among films), against a bar of 10% and 69% for predicting no change", "least_change_taken_as_resolved": "17%"}}, "failed": {"refractive index": "an error in a change of 76%, against a bar of 3.5% and 18% for predicting no change"}}, "atoms_in_the_cell": {"B": 13, "C": 78, "H": 31}, "density_g_per_cm3": 2.076, "youngs_modulus_gpa": 214.821, "mean_coordination": 3.341, "mean_bond_length_angstrom": 1.475, "formation_energy_ev_per_atom": 0.249, "pressure_gpa": 7.605, "bulk_modulus_gpa": 160.513, "shear_modulus_gpa": 84.115, "hse06_gap_between_levels_at_gamma_ev": 0.304, "failures": ["It gave no response to a field. Its gap in r²SCAN is under 0.25 eV, which is too narrow for a finite field."], "structure_from_the_learned_potential": {"cubic_cell_side_angstrom": 9.607, "positions_angstrom": {"B": [[6.735, 8.795, 9.133], [0.683, 5.317, 3.908], [9.426, 9.065, 2.357], [1.161, 8.896, 7.172], [9.368, 8.516, 8.842], [6.924, 2.256, 0.849], [6.377, 9.559, 2.14], [0.876, 8.059, 1.556], [2.261, 2.803, 1.377], [0.552, 5.146, 8.484], [5.285, 8.743, 8.471], [8.352, 0.09, 1.257], [2.373, 1.202, 6.132]], "C": [[1.627, 9.268, 4.116], [2.646, 2.908, 3.779], [8.023, 6.984, 5.251], [4.488, 5.383, 3.807], [8.062, 5.112, 2.643], [6.63, 7.103, 5.248], [2.769, 8.35, 1.643], [3.74, 5.641, 5.039], [3.88, 5.6, 2.545], [7.982, 3.961, 4.725], [2.141, 8.842, 0.51], [0.618, 6.928, 4.435], [9.286, 9.14, 7.367], [2.285, 0.613, 0.234], [8.772, 5.709, 8.593], [1.809, 7.76, 3.887], [8.117, 8.912, 9.587], [5.996, 5.357, 1.395], [6.649, 5.159, 2.621], [2.343, 4.967, 5.132], [5.878, 4.917, 3.788], [8.661, 3.032, 5.603], [8.766, 4.683, 3.819], [1.836, 3.381, 0.084], [6.088, 8.136, 4.328], [2.705, 0.47, 4.785], [5.746, 3.47, 5.771], [8.776, 6.479, 6.293], [1.832, 3.322, 7.304], [3.26, 1.537, 3.754], [8.747, 5.309, 1.433], [8.083, 5.574, 0.213], [5.04, 2.189, 7.723], [5.019, 9.474, 1.374], [7.852, 2.568, 9.242], [1.705, 7.513, 6.741], [0.094, 1.592, 3.846], [2.464, 6.787, 7.821], [1.994, 6.84, 9.124], [6.547, 4.103, 4.77], [5.364, 8.455, 0.347], [2.007, 7.355, 2.408], [4.533, 5.758, 8.568], [0.668, 6.597, 5.961], [3.188, 0.859, 2.468], [5.874, 6.443, 6.228], [2.201, 3.554, 2.662], [2.447, 5.946, 2.103], [2.45, 5.79, 0.495], [2.502, 3.519, 5.034], [1.311, 4.741, 0.179], [1.919, 2.651, 8.546], [6.165, 9.468, 5.079], [2.063, 1.226, 8.598], [6.006, 2.491, 6.653], [0.574, 0.308, 3.495], [1.161, 4.533, 7.217], [6.871, 8.308, 3.011], [3.848, 5.295, 0.174], [8.068, 6.047, 7.419], [7.33, 1.13, 1.817], [1.065, 7.909, 9.573], [2.019, 0.511, 7.41], [2.354, 2.726, 6.154], [5.945, 5.681, 8.559], [8.364, 8.234, 3.197], [9.427, 1.983, 5.161], [6.672, 5.534, 0.174], [6.627, 6.024, 7.37], [3.824, 9.161, 2.28], [0.473, 4.693, 1.433], [1.467, 4.878, 2.604], [3.762, 6.198, 7.499], [2.619, 1.385, 1.359], [8.857, 7.464, 4.205], [4.619, 5.421, 1.406], [4.394, 6.175, 6.174], [1.337, 5.289, 6.072]], "H": [[5.336, 7.442, 0.73], [3.762, 4.196, 0.028], [4.518, 9.073, 7.645], [7.638, 1.543, 2.783], [4.519, 3.087, 8.049], [4.128, 8.697, 3.201], [4.31, 1.684, 4.042], [8.915, 2.601, 9.496], [0.162, 1.303, 5.925], [8.557, 8.618, 6.766], [7.755, 1.675, 8.611], [2.471, 7.737, 6.008], [2.713, 7.456, 4.407], [5.803, 0.678, 4.455], [3.535, 9.4, 5.007], [7.584, 3.426, 8.638], [5.055, 7.872, 4.128], [9.345, 2.236, 3.055], [0.17, 3.634, 1.532], [6.38, 8.187, 7.967], [6.895, 1.887, 6.589], [8.979, 0.561, 7.507], [8.472, 3.085, 6.665], [4.75, 3.874, 5.859], [6.627, 7.445, 2.38], [5.598, 9.456, 6.003], [4.274, 1.494, 7.378], [4.844, 0.807, 0.866], [7.208, 0.084, 5.307], [5.51, 1.71, 8.577], [5.878, 2.814, 0.996]]}}, "structure_relaxed_by_dft": {"cubic_cell_side_angstrom": 9.607, "positions_angstrom": {"B": [[6.835, 8.73, 9.266], [0.556, 5.347, 3.818], [9.409, 9.078, 2.325], [1.145, 8.884, 7.141], [9.4, 8.617, 8.854], [6.807, 2.331, 0.79], [6.378, 0.036, 2.18], [0.806, 7.976, 1.569], [2.219, 2.761, 1.408], [0.563, 5.128, 8.475], [5.315, 8.579, 8.543], [8.38, 0.265, 1.315], [2.408, 1.159, 6.111]], "C": [[1.653, 9.239, 4.112], [2.729, 2.915, 3.796], [8.04, 7.008, 5.26], [4.473, 5.382, 3.785], [8.022, 5.083, 2.613], [6.641, 7.144, 5.27], [2.776, 8.318, 1.618], [3.751, 5.666, 5.035], [3.853, 5.593, 2.525], [7.947, 3.958, 4.704], [2.145, 8.791, 0.497], [0.624, 6.9, 4.414], [9.286, 9.177, 7.366], [2.303, 0.573, 0.206], [8.766, 5.684, 8.577], [1.814, 7.726, 3.875], [8.18, 9.087, 0.011], [5.968, 5.344, 1.372], [6.611, 5.141, 2.601], [2.458, 4.925, 5.235], [5.847, 4.909, 3.766], [8.62, 3.023, 5.585], [8.719, 4.678, 3.789], [1.851, 3.345, 0.099], [6.102, 8.205, 4.373], [2.78, 0.446, 4.751], [5.752, 3.489, 5.796], [8.791, 6.458, 6.278], [1.81, 3.277, 7.312], [3.331, 1.539, 3.734], [8.726, 5.273, 1.414], [8.068, 5.544, 0.183], [5.056, 2.127, 7.696], [5.029, 9.493, 1.395], [7.736, 2.636, 9.174], [1.681, 7.506, 6.716], [0.113, 1.579, 3.842], [2.446, 6.814, 7.813], [1.942, 6.821, 9.103], [6.524, 4.099, 4.756], [5.46, 8.446, 0.414], [1.978, 7.329, 2.383], [4.521, 5.783, 8.546], [0.694, 6.565, 5.945], [3.195, 0.848, 2.457], [5.88, 6.463, 6.22], [2.17, 3.518, 2.704], [2.423, 5.921, 2.086], [2.42, 5.755, 0.477], [2.593, 3.501, 5.081], [1.302, 4.706, 0.174], [1.943, 2.617, 8.564], [6.21, 9.508, 5.162], [2.098, 1.186, 8.588], [6.013, 2.46, 6.628], [0.603, 0.304, 3.536], [1.14, 4.479, 7.203], [6.872, 8.398, 3.057], [3.828, 5.285, 0.144], [8.07, 6.026, 7.4], [7.288, 1.27, 1.815], [1.017, 7.887, 0.002], [2.043, 0.459, 7.38], [2.336, 2.676, 6.162], [5.938, 5.663, 8.532], [8.377, 8.277, 3.213], [9.392, 1.972, 5.156], [6.653, 5.506, 0.145], [6.63, 6.0, 7.348], [3.813, 9.141, 2.264], [0.452, 4.643, 1.423], [1.438, 4.848, 2.615], [3.748, 6.245, 7.491], [2.557, 1.343, 1.371], [8.865, 7.509, 4.216], [4.596, 5.403, 1.383], [4.394, 6.22, 6.163], [1.372, 5.253, 6.067]], "H": [[5.627, 7.484, 0.892], [3.781, 4.187, 9.575], [4.61, 9.093, 7.751], [7.541, 1.73, 2.786], [4.524, 3.012, 8.05], [4.123, 8.666, 3.18], [4.396, 1.666, 3.987], [8.776, 2.795, 9.488], [0.096, 1.278, 5.921], [8.507, 8.636, 6.839], [7.784, 1.698, 8.611], [2.459, 7.741, 5.992], [2.732, 7.42, 4.377], [5.858, 0.746, 4.563], [3.613, 9.372, 4.951], [7.429, 3.429, 8.497], [5.057, 7.962, 4.191], [9.382, 2.2, 3.018], [0.137, 3.585, 1.521], [6.466, 8.201, 8.041], [6.877, 1.824, 6.508], [8.988, 0.611, 7.489], [8.417, 3.084, 6.651], [4.792, 3.948, 5.971], [6.618, 7.528, 2.427], [5.65, 9.479, 6.094], [4.294, 1.429, 7.324], [4.81, 0.793, 0.835], [7.263, 0.096, 5.383], [5.528, 1.621, 8.537], [5.742, 2.873, 0.922]]}}, "run_times": ["melt and quenches on learned NEPs in LAMMPS, and an anneal on PET-MAD-S 1.6, 6 runs (122 to 123 atoms): 4,081 to 8,553 s each on 4 vCPUs (AMD EPYC, Intel Xeon).", "r²SCAN+rVV10 relaxation in VASP, 6 runs (122 to 123 atoms): 299 to 812 s each on 16 vCPUs (AMD EPYC, Intel Xeon).", "a step, with no result, 4 runs: 35 to 68 s each on 16 vCPUs (AMD EPYC, Intel Xeon).", "r²SCAN+rVV10 elastic constants in VASP, 6 runs (122 to 123 atoms): 442 to 987 s each on 16 vCPUs (AMD EPYC, Intel Xeon).", "HSE06 levels in VASP, 4 runs (122 to 123 atoms): 49 to 76 s each on 16 vCPUs (AMD EPYC, Intel Xeon).", "r²SCAN optical spectrum in VASP, 4 runs (122 to 123 atoms): 230 to 422 s each on 16 vCPUs (AMD EPYC, Intel Xeon)."]}